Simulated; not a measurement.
{"formula": "Ca2Ni3O8", "space_group": "C2/m", "property": "surface energy and band edges", "of": {"face": "(1 0 0)", "termination": "Ca, with 4 O at 1.29 Å beneath it as cut"}, "method": {"name": "r²SCAN+U (U = 2.4 eV on Ni) on a slab, with HSE06 for the band edges that are marked so", "program": "dft", "known_error": "In our tests on ten faces, ionisation energies were on average 0.4 eV off in HSE06 and 0.8 in r²SCAN, and up to 1.1 and 1.7 too low (MgO), and seven faces' affinities 0.3 and 0.4 eV off on average, and up to 0.9 and 1.2; the surface energy is untested. No slab in those tests had a U."}, "notes": ["The cut breaks 21.5 Ca–O (2.38 to 2.41 Å) bonds per nm², for the two new faces together.", "With a U, the d or f electrons at a face may have several states, and no other was sought.", "The slab is bare and stoichiometric. A learned potential (PET-OMat) chose its cut and starting positions, from which r²SCAN+U relaxed it, with its middle held. A reconstruction may have been missed.", "The remaining notes are on the crystal's structure and ground state.", "In a compound of low-spin Fe, Co or Ni without moments, the gap in r²SCAN+U can be too wide as well as too narrow."], "caution": "Some of these results are doubtful; see the notes after them.", "values": {"surface_energy_J_per_m2": 1.15, "ionisation_energy_eV": 3.07, "electron_affinity_eV": 1.92, "ionisation_energy_hse06_eV": 3.89, "electron_affinity_hse06_eV": 1.42, "gap_at_face_eV": 1.15, "tensile_surface_stress_averaged_over_directions_N_per_m": -0.9, "outer_atoms_move_out_from_slab_middle_A": {"Ca": -0.36}}, "structure": {"cell": {"a": 10.895, "b": 5.728, "c": 4.875, "beta": 109.3}, "sites": [["Ca", "4i", 0.2767, 0, 0.8336], ["Ni", "2a", 0, 0, 0], ["Ni", "4h", 0, 0.2528, 0.5], ["O", "4i", 0.0944, 0, 0.3994], ["O", "4i", 0.3989, 0, 0.5386], ["O", "8j", 0.0987, 0.2231, 0.8891]], "relaxed_in": "r²SCAN+U (U = 2.4 eV on Ni)", "starting_structure": "a calculated one from the Materials Project", "slab": {"atoms": 39, "thickness_A": 15.4, "surface_cell": {"a": 4.88, "b": 5.73, "gamma": 90.0}}}, "ground_state": {"method": "r²SCAN+U", "program": "dft", "energy_above_hull_meV_per_atom": 29, "magnetic_order": "none"}, "notes_on_the_results": {"notes": ["The band edges in HSE06 rest on its gap for the crystal, of 2.47 eV. If this gap lies between the filled and the empty d levels of Ni, HSE06 may overstate it, since in pyrite it sets such levels over 1 eV farther apart than GW does (Zhang and Jiang, 2021, Front. Chem. 9, 747972).", "The remaining notes are on the crystal's structure and ground state.", "Learned potentials relaxed some other structures of this formula and put them higher, and DFT didn't calculate them, so one may still be lower."]}, "run_times": {"this_property": ["The learned potential PET-OMat, first guess at the structure, which DFT may not use (13 atoms): 10 s on 4 vCPUs (Intel Xeon).", "The learned potential PET-OMat, screening and relaxations of candidate slabs, 3 runs (at most 128 atoms): from 49 s (1 face) to 5.7 min (16 faces) on 16 vCPUs, summing to 11 min.", "r²SCAN+U single point, 10 runs: from 11 s (39 atoms, 12 k-points, cell with vacuum) to 4.0 min (52 atoms, 108 k-points, cell with vacuum) on 16 vCPUs (AMD EPYC), summing to 9.3 min.", "r²SCAN+U single point, 6 runs: from 16 s (13 atoms, 100 k-points) to 33 s (13 atoms, 216 k-points) on 4 vCPUs (AMD EPYC), summing to 2.4 min.", "r²SCAN+U relaxation in a fixed cell, 6 runs (cell with vacuum): from 10 s (26 atoms, 12 k-points, 4 steps) to 61 s (78 atoms, 15 k-points, 5 steps) on 16 vCPUs (AMD EPYC), summing to 3.5 min.", "r²SCAN+U single point with band energies, 3 runs (cell with vacuum): from 27 s (39 atoms, 20 k-points, bands at 28 k-points) to 1.8 min (78 atoms, 18 k-points, bands at 22 k-points) on 16 vCPUs (AMD EPYC), summing to 3.4 min.", "r²SCAN+U single point with band energies, 2 runs (13 atoms, bands at 1 k-point): 11 s (48 k-points) and 16 s (135 k-points) on 4 vCPUs (AMD EPYC).", "HSE06 single point with band energies (13 atoms, 135 k-points, bands at 6 k-points): 40 s on 16 vCPUs (AMD EPYC).", "HSE06 single point, 3 runs (cell with vacuum): from 2.5 min (26 atoms, 9 k-points) to 53 min (52 atoms, 8 k-points) on 16 vCPUs (AMD EPYC), summing to 70 min.", "Together these used 26 vCPU-hours.", "These runs were for 4 cuts of its faces together."]}}